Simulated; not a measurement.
{"formula": "LaMg2SnN", "space_group": "P4/mmm", "property": "band gap", "method": {"name": "HSE06, without phonons or spin–orbit coupling, but for the values that name the coupling", "program": "dft", "known_error": "In our tests HSE06 closed several narrow gaps, of up to 0.3 eV, and an optical one of 0.75 eV. A zero can also be false where the real crystal has a lower symmetry."}, "notes": ["The calculation keeps the crystal's symmetry, so it could miss a gap that needs orbitals or charges to order, or atoms to pair."], "structure": {"cell": {"a": 4.56, "c": 4.985}, "sites": [["La", "1a", 0, 0, 0], ["Mg", "2e", 0, 0.5, 0.5], ["Sn", "1c", 0.5, 0.5, 0], ["N", "1b", 0, 0, 0.5]], "relaxed_in": "r²SCAN", "starting_structure": "a calculated one from the Alexandria database"}, "values": {"band_gap_eV": 0.0, "band_gap_with_spin_orbit_eV": 0.0}, "ground_state": {"method": "r²SCAN", "program": "dft", "energy_above_hull_meV_per_atom": 96, "band_gap_eV": 0.0, "band_gap_with_spin_orbit_eV": 0.0, "magnetic_order": "none"}, "notes_on_the_results": {"notes": ["The valence and conduction bands overlap, by at least 0.69 eV.", "When HSE06 is made self-consistent with spin–orbit coupling, any gap is still under 0.05 eV."]}, "run_times": {"this_property": ["HSE06 single point with band energies (5 atoms, 216 k-points, bands at 6 k-points): 11 s on 16 vCPUs (Intel Xeon).", "HSE06+SOC single point with band energies (5 atoms, 216 k-points, bands at 2 k-points): 66 s on 16 vCPUs (Intel Xeon).", "Together these used 21 vCPU-minutes."]}}